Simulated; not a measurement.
{"formula": "V2Al5Ge5", "space_group": "Cmcm", "property": "Bader charges", "method": {"name": "r²SCAN, with Bader's analysis of the density", "program": "our DFT code", "known_error": "In our tests on over 100 crystals, our DFT code's and VASP's mean charges of an element differed by 0.01 e in the median, and by about 0.3 e at most, in perchlorates, where our DFT code's match a calculation with all the electrons."}, "notes": ["Sites are numbered by element in the order of the structure's list, and are given only where an element's atoms differ by 0.05 e or more.", "A Bader charge is not an oxidation state: in a salt it's usually smaller, and in an alloy it also counts how the atoms share the space.", "Our own script averages the atoms' charges, and gives any maximum of the density on a bond between two like atoms of a non-metal or metalloid to those atoms.", "Electrons between the atoms, as in an electride, count as an atom's unless the density has a maximum there."], "structure": {"cell": {"a": 5.374, "b": 12.844, "c": 11.378}, "sites": [["V", "8g", 0.2457, 0.1087, 0.25], ["Al", "4c", 0, 0.2884, 0.25], ["Al", "8f", 0, 0.0431, 0.6279], ["Al", "8f", 0, 0.3343, 0.5475], ["Ge", "4c", 0, 0.7782, 0.25], ["Ge", "8f", 0, 0.1566, 0.0569], ["Ge", "8f", 0, 0.4661, 0.1335]], "relaxed_in": "r²SCAN", "starting_structure": "a measured one from the Crystallography Open Database"}, "values": {"mean_charges_e": {"V": 0.65, "Al": 1.38, "Ge": -1.64}, "charges_of_unlike_sites_e": {"Al1": 1.29, "Al2": 1.33, "Al3": 1.49, "Ge1": -1.71, "Ge2": -1.83, "Ge3": -1.42}, "mean_basin_volumes_Å3": {"V": 11.3, "Al": 9.5, "Ge": 25.2}}, "ground_state": {"method": "r²SCAN", "program": "our DFT code", "energy_above_hull_meV_per_atom": 60, "magnetic_order": "none"}, "run_times": {"this_property": ["Our DFT code, r²SCAN single point with Bader charges (24 atoms, 240 k-points): 30 s on 16 vCPUs (AMD EPYC)."]}}